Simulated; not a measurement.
{"formula": "Zn2SnO4", "space_group": "Imma", "property": "large polarons", "method": {"name": "r²SCAN, by Fröhlich's model and Feynman's solution of it, from the band masses, the Born charges and the vibrations at Γ", "program": "dft", "known_error": "In our tests on six simple semiconductors and halides, the electrons' coupling lay within 20% of the value that follows from measurements in five (listed by Devreese, arXiv:cond-mat/0004497) and was half of it in CuCl (whose measured phonon we took from memory), and holes, edges of d or f bands and compounds of Pb, Bi or Po weren't tested."}, "notes": ["Spin–orbit coupling is left out. Where the edge is made of the p, d or f levels of Sn, it can change a mass severalfold, and the other values change with the mass.", "Masses are in electron masses, at the polar phonons' energy from each band edge, and α is the Fröhlich coupling. The model leaves out short-range forces, which can trap a carrier whatever its α.", "The remaining notes are on the crystal's structure and ground state.", "The gap of an oxide of Zn, Cd, In or tetravalent Sn in r²SCAN is often half the real one."], "caution": "Some of these results are doubtful; see the notes after them.", "values": {"electron_frohlich_coupling": 1.09, "electron_polaron_binding_meV": 75, "electron_polaron_mass_m_e": 0.3, "hole_frohlich_coupling": 3.86, "hole_polaron_binding_meV": 277, "hole_polaron_mass_m_e": null, "mean_longitudinal_polar_phonon_meV": 67}, "structure": {"cell": {"a": 5.996, "b": 6.236, "c": 8.672}, "sites": [["Zn", "4c", 0.25, 0.25, 0.25], ["Zn", "4e", 0, 0.25, 0.641], ["Sn", "4a", 0, 0, 0], ["O", "8h", 0, 0.0168, 0.2348], ["O", "8i", 0.2332, 0.25, 0.0008]], "relaxed_in": "r²SCAN", "starting_structure": "a calculated one from the Materials Project"}, "ground_state": {"method": "r²SCAN", "program": "dft", "energy_above_hull_meV_per_atom": 19, "magnetic_order": "none"}, "notes_on_the_results": {"notes": ["ε∞ is 4.08 and ε₀ is 10.9, and 1/ε∞ − 1/ε₀, as a mean over directions, is 0.153. The longitudinal polar modes that screen most lie between 52 and 81 meV.", "Electrons, at Γ: the conductivity mass is 0.25, and α uses ⟨√m⟩² = 0.25. Summed over the polar modes, α is 1.09, and with a mean phonon of 67 meV the length √(ħ/2mω) is 15.1 Å. The polaron is bound by 74.8 meV, and its mass is 0.30.", "Holes, at Γ: the conductivity mass is 1.8, and α uses ⟨√m⟩² = 3.2. Summed over the polar modes, α is 3.86, and with a mean phonon of 68 meV the length √(ħ/2mω) is 4.2 Å. The polaron is bound by 277 meV, and its mass is 16. With the band's anisotropy, the coupling is taken to add to the polaron's mass as α = 6.39 would in a round band. By direction and band, the masses run from about 0.68 to 23 or more, so one mass stands for them only roughly. The polaron's mass counts as no value, since at so strong a coupling it rises steeply with any error in α, and the carrier may trap itself.", "The remaining notes are on the crystal's structure and ground state.", "Learned potentials relaxed some other structures of this formula and put them higher, and DFT didn't calculate them, so one may still be lower."]}, "run_times": {"this_property": ["r²SCAN DFPT Γ-point phonons, permittivity and Born charges with their ground state (14 atoms, 5×5×5 k-mesh, 5×5×5 k-mesh for the density and further k-points of its own for the field's response): 59 s on 16 vCPUs (AMD EPYC).", "r²SCAN single point with band energies (14 atoms, 4×4×4 k-mesh, bands at 56 k-points): 12 s on 4 vCPUs (AMD EPYC).", "Together these used 17 vCPU-minutes."]}}